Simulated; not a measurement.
{"material": "amorphous B₄₇Si₃₁Ge₂₂ oxide", "family": "silicate glasses and oxynitrides", "design": {"base": "B", "second": "Ge", "second_percent": 22, "third": "Si", "third_percent": 31, "fourth": null, "fourth_percent": 0, "nitrogen": 0}, "nominal_atomic_percent": {"B": 17.0, "Ge": 7.96, "O": 63.83, "Si": 11.21}, "method": "One cell of this glass, which learned potentials quenched from the melt and DFT then relaxed. One cell's values scatter about the glass's. Springs kept the hot anions from pairing. So fast a quench leaves more disorder than a real glass has, and the composition may really crystallise or unmix. VASP then calculated the cells in r²SCAN+rVV10 at one k-point, without spin. A cell counts as relaxed if no force is over 0.15 eV/Å. A learned potential proposes how the ions follow a strain or a field, and directions in which it slides are pinned. That can leave one cell's modulus a fifth too high. The moduli are Voigt's averages, an upper bound. Neighbours are counted within 1.32 times the cation's usual distance to its three nearest anions, and their means are over the cations. The mean bond length averages each kind of bond's median. The formation energy is from the elements' crystals and molecules, whose runs had their own cutoff and k-meshes, with no correction. The electrons' responses are plain r²SCAN's. The spectrum is of independent electrons on a finer mesh, with the empty bands raised by HSE06's shift. Tauc's line is fitted where α is 30,000 to 200,000 per cm, and no gap is given where it ends well below the cells' lowest transitions. The index is at 633 nm, from ε∞ in a finite field, with that spectrum's dispersion.", "check_against_measurements": {"summary": "Against measurements on dense films and bulk glasses of oxides and oxynitrides, this method's mean error, and its root-mean-square error in a change, were: density 1% low and 5% (45 cases); Young's modulus 18% low and 21% (29 cases); index 1% high and 3% (34 cases); dielectric constant κ 3% low and 37% (76 cases); Tauc gap 13% low and 23% (31 cases, and 1 with no value). Over amorphous materials of all sorts, they were 1% high and 2% for 50 bond lengths, and 1% high and 13% for 53 coordination numbers. No formation energy or thermal conductivity was compared.", "properties": {"density": {"bar": "met", "least_change_taken_as_resolved": "12%"}, "Young's modulus": {"bar": "missed, with an error in a change of 21% (23% among films), against a bar of 11% and 64% for predicting no change", "least_change_taken_as_resolved": "26%"}, "refractive index": {"bar": "missed, with an error in a change of 4.1% among films, against a bar of 3.5% and 19% for predicting no change", "least_change_taken_as_resolved": "7%"}, "dielectric constant κ": {"bar": "missed, with an error in a change of 37% (45% among films), against a bar of 15% and 90% for predicting no change", "least_change_taken_as_resolved": "57%"}, "Tauc gap": {"bar": "missed, with an error in a change of 23%, against a bar of 9% and 39% for predicting no change", "least_change_taken_as_resolved": "26%"}, "mean bond length": {"bar": "missed, with an error in a change of 2.7% among films, against a bar of 2% and 22% for predicting no change", "least_change_taken_as_resolved": "4%"}, "mean coordination number": {"bar": "missed, with an error in a change of 13% (15% among films), against a bar of 10% and 69% for predicting no change", "least_change_taken_as_resolved": "17%"}}}, "atoms_in_the_cell": {"B": 16, "Ge": 8, "O": 62, "Si": 11}, "density_g_per_cm3": 2.305, "youngs_modulus_gpa": 27.2, "mean_coordination": 3.543, "mean_bond_length_angstrom": 1.559, "formation_energy_ev_per_atom": -2.423, "static_dielectric_constant": 3.581, "refractive_index": 1.468, "tauc_gap_ev": 6.202, "bulk_modulus_gpa": 16.387, "shear_modulus_gpa": 11.117, "electronic_dielectric_constant": 2.128, "hse06_gap_between_levels_at_gamma_ev": 6.234, "failures": [], "structure_from_the_learned_potential": {"cubic_cell_side_angstrom": 11.471, "positions_angstrom": {"B": [[5.806, 6.014, 5.066], [8.757, 6.044, 3.213], [6.569, 3.229, 9.481], [11.226, 5.749, 5.724], [7.23, 4.011, 5.546], [7.894, 9.823, 2.013], [5.124, 6.434, 0.34], [4.289, 0.864, 6.555], [3.045, 5.042, 6.432], [3.178, 4.96, 0.004], [5.296, 7.733, 9.757], [10.652, 9.865, 5.595], [11.162, 0.709, 4.97], [0.119, 11.279, 9.241], [0.005, 2.007, 3.771], [1.623, 9.025, 5.234]], "Ge": [[7.192, 7.765, 1.763], [3.193, 2.575, 1.354], [3.785, 4.52, 3.872], [9.711, 3.386, 2.464], [6.256, 8.045, 6.942], [9.089, 7.545, 5.804], [11.289, 4.72, 8.069], [2.436, 10.686, 7.496]], "O": [[3.136, 4.863, 7.78], [9.624, 4.44, 8.446], [0.87, 10.749, 8.228], [9.389, 4.841, 3.384], [4.681, 1.254, 5.31], [2.544, 5.639, 3.33], [10.242, 11.214, 9.047], [1.03, 3.731, 8.948], [9.446, 9.257, 5.734], [3.536, 4.086, 5.574], [0.299, 6.214, 4.565], [7.207, 0.665, 5.867], [8.153, 6.318, 2.014], [2.532, 6.213, 5.941], [6.489, 3.089, 4.883], [7.695, 11.411, 8.392], [8.379, 11.071, 2.191], [0.811, 6.124, 8.593], [5.158, 0.039, 10.297], [2.466, 3.912, 0.492], [5.225, 0.514, 7.502], [2.954, 0.744, 6.837], [4.925, 8.871, 10.44], [7.151, 3.412, 8.266], [8.817, 2.041, 3.157], [2.868, 10.546, 11.104], [5.342, 2.637, 9.51], [0.265, 9.131, 5.263], [10.305, 6.478, 6.432], [6.419, 0.96, 3.353], [6.781, 5.291, 5.696], [9.328, 1.919, 7.831], [11.38, 2.941, 2.793], [4.658, 2.073, 0.532], [2.126, 8.151, 4.295], [5.623, 7.207, 1.341], [0.285, 0.633, 3.692], [9.375, 3.407, 0.744], [5.43, 7.646, 8.408], [8.787, 1.487, 10.34], [5.473, 6.593, 10.494], [3.582, 10.015, 8.607], [2.463, 9.617, 6.114], [8.083, 9.048, 0.867], [0.618, 0.324, 10.413], [2.064, 1.24, 1.067], [7.158, 9.105, 2.956], [7.366, 1.716, 1.014], [5.225, 5.527, 3.917], [10.693, 11.224, 5.772], [5.478, 7.252, 5.567], [3.004, 1.465, 10.073], [2.825, 5.513, 10.282], [3.68, 3.03, 2.972], [0.168, 4.599, 6.331], [8.654, 6.979, 4.205], [4.234, 5.462, 0.714], [8.444, 3.71, 6.101], [11.042, 2.089, 5.105], [7.892, 7.459, 7.052], [6.329, 9.765, 6.727], [7.242, 3.572, 10.628]], "Si": [[1.888, 6.565, 4.48], [8.23, 2.557, 11.414], [6.224, 1.487, 4.861], [4.596, 1.565, 10.456], [4.138, 10.241, 10.11], [8.664, 3.382, 7.661], [9.006, 0.753, 8.913], [6.664, 11.286, 7.151], [2.035, 5.059, 8.959], [2.086, 0.521, 11.065], [7.737, 1.061, 2.434]]}}, "structure_relaxed_by_dft": {"cubic_cell_side_angstrom": 11.398, "positions_angstrom": {"B": [[5.817, 5.983, 4.961], [8.723, 6.027, 3.199], [6.516, 3.215, 9.381], [11.156, 5.714, 5.651], [7.229, 3.984, 5.442], [7.834, 9.779, 1.947], [5.069, 6.34, 0.371], [4.21, 0.892, 6.517], [3.072, 5.091, 6.409], [3.098, 4.904, 0.06], [5.265, 7.613, 9.698], [10.586, 9.839, 5.606], [11.137, 0.748, 4.98], [0.097, 11.132, 9.233], [0.048, 2.014, 3.748], [1.63, 8.997, 5.206]], "Ge": [[7.146, 7.709, 1.742], [3.143, 2.529, 1.386], [3.795, 4.509, 3.84], [9.663, 3.386, 2.45], [6.184, 7.975, 6.895], [9.033, 7.517, 5.778], [11.225, 4.664, 7.981], [2.419, 10.616, 7.483]], "O": [[3.152, 4.929, 7.762], [9.564, 4.365, 8.364], [0.842, 10.65, 8.19], [9.348, 4.824, 3.403], [4.6, 1.273, 5.265], [2.541, 5.615, 3.293], [10.144, 11.084, 9.047], [1.057, 3.689, 8.854], [9.378, 9.234, 5.758], [3.619, 4.147, 5.569], [0.288, 6.21, 4.497], [7.121, 0.658, 5.819], [8.101, 6.259, 1.996], [2.502, 6.228, 5.894], [6.429, 3.081, 4.82], [7.607, 11.328, 8.356], [8.315, 11.03, 2.098], [0.771, 6.089, 8.538], [5.155, 0.027, 10.265], [2.373, 3.854, 0.536], [5.15, 0.535, 7.463], [2.877, 0.77, 6.82], [4.96, 8.776, 10.371], [7.106, 3.331, 8.158], [8.759, 2.041, 3.132], [2.893, 10.412, 11.096], [5.292, 2.615, 9.449], [0.27, 9.101, 5.276], [10.237, 6.426, 6.388], [6.351, 0.953, 3.301], [6.846, 5.292, 5.55], [9.293, 1.842, 7.743], [11.336, 2.921, 2.743], [4.615, 2.084, 0.545], [2.112, 8.147, 4.229], [5.573, 7.14, 1.347], [0.366, 0.643, 3.711], [9.325, 3.441, 0.729], [5.376, 7.498, 8.346], [8.724, 1.522, 10.254], [5.406, 6.472, 10.445], [3.571, 9.935, 8.58], [2.487, 9.56, 6.092], [8.015, 8.979, 0.808], [0.608, 0.211, 10.415], [2.05, 1.164, 1.125], [7.106, 9.07, 2.914], [7.296, 1.779, 0.99], [5.246, 5.498, 3.805], [10.627, 11.202, 5.769], [5.429, 7.187, 5.504], [2.965, 1.395, 10.043], [2.744, 5.483, 10.279], [3.636, 2.984, 3.003], [0.19, 4.561, 6.245], [8.643, 7.014, 4.145], [4.172, 5.378, 0.771], [8.428, 3.639, 6.002], [11.013, 2.135, 5.083], [7.827, 7.415, 7.021], [6.223, 9.697, 6.693], [7.193, 3.612, 10.514]], "Si": [[1.877, 6.564, 4.421], [8.174, 2.605, 11.317], [6.144, 1.483, 4.807], [4.562, 1.545, 10.404], [4.151, 10.14, 10.079], [8.623, 3.301, 7.561], [8.937, 0.719, 8.861], [6.58, 11.215, 7.111], [2.015, 5.052, 8.916], [2.073, 0.438, 11.055], [7.672, 1.081, 2.388]]}}, "run_times": ["melt and quench on the learned potential PET-MAD-S 1.6 (with VASP's single points, to correct its pressure), 6 runs (97 to 102 atoms): 6,222 to 14,316 s each on 4 vCPUs (AMD EPYC, Intel Xeon).", "r²SCAN+rVV10 relaxation in VASP, 6 runs (97 to 102 atoms): 396 to 1,467 s each on 16 vCPUs (AMD EPYC, Intel Xeon).", "r²SCAN response to a field in VASP, 4 runs (97 to 102 atoms): 869 to 2,506 s each on 16 vCPUs (AMD EPYC, Intel Xeon).", "r²SCAN response to a field in VASP (again, by damped steps, as the Born charges had missed their sum rule) (97 atoms): 1,214 s on 16 vCPUs (Intel Xeon).", "r²SCAN+rVV10 force constants in VASP, 4 runs (97 to 102 atoms): 873 to 1,957 s each on 16 vCPUs (AMD EPYC, Intel Xeon).", "r²SCAN+rVV10 elastic constants in VASP, 6 runs (97 to 102 atoms): 2,163 to 4,188 s each on 16 vCPUs (AMD EPYC).", "HSE06 levels in VASP, 4 runs (97 to 102 atoms): 144 to 227 s each on 16 vCPUs (AMD EPYC, Intel Xeon).", "r²SCAN optical spectrum in VASP, 4 runs (97 to 102 atoms): 573 to 974 s each on 16 vCPUs (AMD EPYC, Intel Xeon)."]}